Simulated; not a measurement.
{"formula": "InAl2As3", "space_group": "Cc", "property": "second-order optical susceptibility", "method": {"name": "r²SCAN perturbation theory to third order, for the electrons at low frequency with the ions held, on the structure from r²SCAN+rVV10", "program": "The DFT code, with our own scripts for the figures over directions", "known_error": "In our tests on 17 crystals with gaps over 1.5 eV in r²SCAN, a main entry was typically 15% from the one measured with infrared light and at worst 3 times it, in NaNO₂, and small entries were far rougher."}, "notes": ["The response has local fields but no excitons, and keeps r²SCAN's own gap, which is about 1.8 eV on its k-mesh, though a mesh can miss the band edges.", "d is half of χ⁽²⁾, in Voigt's notation with x along a, y along b and z normal to both. Symmetry, and Kleinman's at low frequency, gives the entries that aren't listed, and all change sign in the inverted crystal.", "A powder's d is Kurtz and Perry's root mean square over orientations, which ignores phase matching. The largest d is a size, without its sign.", "Miller's ratio is the powder's d over the cube of the mean linear susceptibility.", "The remaining notes are on the crystal's structure and ground state.", "The gap in r²SCAN+rVV10 is typically 20 to 30% too narrow, by our tests."], "caution": "Some of these results are doubtful; see the notes after them.", "values": {"powder_d_pm_per_V": 39.6, "largest_d_with_pump_and_harmonic_polarised_alike_pm_per_V": 54.5, "light_polarised_for_that_d": "along z", "d_pm_per_V": {"d33": 54.5, "d12": 38.5, "d11": -38.3, "d32": -26.9, "d31": -26.6, "d13": 0.72}, "refractive_indices_for_light_polarised": {"at θ = 39° from z and φ = 180° from x": 3.021, "along b": 3.035, "at θ = 51° from z and φ = 0° from x": 3.046}, "miller_ratio_pm_per_V": 0.072}, "structure": {"cell": {"a": 7.094, "b": 12.305, "c": 7.089, "beta": 109.35}, "sites": [["In", "4a", 0, 0.0863, 0], ["Al", "4a", 0.0007, 0.2534, 0.5007], ["Al", "4a", 0.0005, 0.4172, 1.0001], ["As", "4a", 0.1076, 0.4178, 0.3676], ["As", "4a", 0.1329, 0.2605, 0.8694], ["As", "4a", 0.1367, 0.0926, 0.3902]], "relaxed_in": "r²SCAN+rVV10", "starting_structure": "a calculated one from the Alexandria database"}, "ground_state": {"method": "r²SCAN+rVV10", "program": "dft", "energy_above_hull_meV_per_atom": 3, "magnetic_order": "none"}, "notes_on_the_results": {"notes": ["The k-points, the basis and the real-space grids leave an error of up to about 5% of the largest entry of χ⁽²⁾. That is the program's own bound, whose part from the k-points was 2 to 25 times the true error in our tests."]}, "run_times": {"this_property": ["r²SCAN DFPT Raman tensors and χ⁽²⁾ with their ground state (12 atoms, 4×4×4 k-mesh, 10×10×10 k-mesh for the field's response in a reduced basis): 87 min on 16 vCPUs (AMD EPYC)."]}}